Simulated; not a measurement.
{"material": "amorphous Ga₂₇Ge₅Te₄₇Se₂₁", "nominal_atomic_percent": {"Ga": 27.0, "Ge": 5.0, "Se": 21.0, "Te": 47.0}, "how_its_cells_were_made": "A learned potential (a NEP) cooled 6 melts of about 100 atoms (starting temperature 1200 K) at 0.7 K/ps, under 0.3 GPa, and another, PET-MAD, annealed them. VASP, in r²SCAN+rVV10 without spin, then relaxed each glass's atoms and volume at 0 K. The melts were cooled under a load, which was chosen to bring six trial glasses near their measured densities. So fast a quench leaves more disorder than a real glass has, and the composition may really crystallise or unmix.", "cell": "Number 5 of 6. One cell's values scatter about the glass's.", "atoms_in_the_cell": {"Ga": 26, "Ge": 5, "Se": 21, "Te": 46}, "structure": {"method": "A learned potential's quench, last relaxed in r²SCAN+rVV10 by our DFT code.", "cubic_cell_side_angstrom": 14.655, "positions_angstrom": {"Ga": [[13.09, 1.35, 7.29], [0.98, 9.7, 3.38], [5.07, 13.44, 13.96], [9.76, 1.41, 2.34], [7.41, 8.87, 9.52], [12.46, 12.24, 8.05], [14.47, 3.98, 5.73], [11.5, 3.82, 14.32], [10.94, 4.43, 5.7], [9.25, 9.19, 3.94], [2.81, 12.37, 2.13], [4.72, 2.59, 13.4], [3.34, 6.31, 12.53], [3.87, 3.67, 9.64], [8.51, 12.42, 9.17], [3.76, 5.33, 1.19], [2.37, 1.77, 6.69], [1.45, 10.64, 8.66], [12.44, 10.2, 1.88], [9.83, 12.0, 2.41], [11.57, 0.37, 14.65], [10.16, 7.78, 7.37], [12.47, 7.37, 4.48], [13.8, 10.65, 10.54], [6.87, 11.32, 12.48], [5.8, 0.17, 11.14]], "Ge": [[7.93, 14.37, 5.03], [12.47, 1.66, 10.79], [8.28, 6.45, 6.55], [0.07, 4.05, 12.28], [13.5, 13.83, 3.46]], "Se": [[1.36, 11.61, 10.81], [11.97, 11.86, 3.61], [11.93, 2.25, 1.56], [2.13, 6.48, 14.51], [12.33, 12.56, 10.43], [2.17, 1.32, 4.32], [13.74, 10.05, 8.1], [9.78, 8.78, 9.47], [0.75, 12.13, 3.44], [0.41, 2.81, 7.78], [13.1, 3.91, 10.56], [3.86, 2.96, 0.92], [13.77, 8.28, 2.61], [10.16, 0.37, 4.42], [4.92, 12.6, 11.56], [12.49, 2.64, 5.25], [11.15, 5.62, 3.65], [10.08, 9.61, 1.61], [11.24, 1.3, 8.81], [6.5, 0.84, 13.41], [11.14, 9.12, 5.57]], "Te": [[14.2, 6.59, 6.42], [9.52, 5.45, 0.2], [3.06, 5.86, 3.69], [6.17, 0.02, 2.79], [14.37, 14.64, 11.35], [2.7, 11.55, 6.6], [7.93, 3.24, 2.17], [10.6, 1.85, 12.66], [13.57, 11.09, 14.37], [9.31, 13.87, 0.67], [7.47, 0.36, 9.11], [4.38, 13.04, 4.15], [6.56, 9.49, 6.27], [13.58, 5.36, 14.19], [3.53, 1.57, 11.19], [3.63, 8.86, 11.65], [6.65, 2.3, 4.49], [2.86, 8.35, 9.05], [13.75, 13.72, 0.49], [4.7, 8.49, 2.88], [2.29, 8.95, 5.5], [0.51, 1.81, 13.37], [8.57, 3.87, 6.67], [2.72, 13.99, 0.15], [5.75, 5.04, 12.79], [6.54, 8.62, 12.0], [10.03, 12.23, 7.11], [5.88, 6.94, 0.92], [3.98, 3.77, 7.09], [1.86, 5.25, 10.64], [9.68, 6.68, 12.35], [6.3, 4.57, 10.13], [7.61, 7.12, 4.12], [11.92, 5.78, 7.82], [2.98, 14.3, 8.13], [6.11, 7.16, 7.88], [11.38, 8.73, 13.08], [6.34, 11.45, 0.35], [2.69, 9.79, 1.32], [9.16, 12.09, 11.66], [6.22, 11.05, 8.62], [14.07, 13.74, 6.62], [13.76, 8.35, 11.79], [1.26, 3.6, 3.57], [5.57, 14.37, 7.07], [7.85, 11.42, 3.99]]}}, "density": {"method": "The volume that VASP's r²SCAN+rVV10 gave after the learned potential's quench.", "known_error": "It was about 4% under the measured density in 32 chalcogenide glasses and films.", "g_per_cm3": 5.12}, "thermal_conductivity": {"method": "Calculated by the harmonic theory of Allen and Feldman, in r²SCAN+rVV10 without spin, by our plane-wave PAW DFT code. That relaxed the cell's atoms again at its volume, to 0.003 eV/Å, and found its force constants by perturbation theory, at 420 eV and Γ. They were interpolated to 4×4×4 wavevectors, with the long-ranged forces of the Born charges. A mode's diffusivity sums its couplings to the others by the heat flux, and we gave that sum's delta function a Gaussian's standard deviation of 0.36 meV, which is four spacings of the lower half of the modes. The modes have Bose–Einstein statistics, and the structure is frozen at every temperature. Anharmonicity, the long free paths of sound waves, any electrons' heat and a film's interfaces are left out.", "known_error": "It usually reads low, and it failed its check on changes. For about 35 chalcogenide glasses and films at room temperature, it gave a median of about 0.75 of the measured value, and 0.6 to 1.15 for eight in ten. Most bulk selenides read about 0.7, as did Ge₂Sb₂Te₅, the best-measured film, while one laboratory's films and two Te-rich glasses mostly read high. It followed the changes among bulk Ge–Ga–Se glasses, but among like tellurides it did worse than assuming none. Other temperatures are unchecked, and many such glasses soften or crystallise below 600 K.", "at_300_k_w_per_m_k": 0.135, "along_x_y_and_z_at_300_k_w_per_m_k": [0.126, 0.149, 0.131], "by_temperature_w_per_m_k": {"100 K": 0.123, "150 K": 0.13, "200 K": 0.133, "250 K": 0.134, "300 K": 0.135, "400 K": 0.136, "500 K": 0.136, "600 K": 0.137}}, "dielectric_response": {"method": "Perturbation theory in r²SCAN+rVV10 by our DFT code, on one shifted k-point, with the ions' part from the harmonic modes at Γ. One soft mode can dominate that part in a cell.", "known_error": "These weren't checked against measurements, and defect levels in a quenched cell's gap can inflate them. In 99 chalcogenide cells the electronic constant was a median 6% above that of a method in VASP, and the static one 9%. In this cell, the program warned that the k-points may be too few for this response.", "electronic_dielectric_constant": 10.4, "static_dielectric_constant": 18.4, "mean_born_charges_e": {"Ga": 2.39, "Ge": 2.31, "Se": -1.88, "Te": -0.74}}, "run_times": ["r²SCAN+rVV10 relaxation, perturbation theory with a field and Allen–Feldman sums in our DFT code (98 atoms): 3,713 s on 16 vCPUs (AMD EPYC)."]}